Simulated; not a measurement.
{"formula": "Ce4FeBi2", "space_group": "I4/mmm", "property": "electric field gradients and quadrupole couplings", "method": {"name": "r²SCAN+rVV10", "program": "dft", "known_error": "In our tests on 74 crystals, none a known magnet or with a U, 83 quadrupole couplings lay typically 10% from the measured ones, but small ones can be far off, and in four salts with nearly degenerate d orbitals Fe's Mössbauer splittings were mostly 1.6 to 3 times too large."}, "notes": ["The gradients are for atoms at rest. Vzz is the tensor's principal value of largest size. A coupling is the size of eQVzz/h, for the isotope's tabulated quadrupole moment Q (Stone, IAEA, INDC(NDS)-0833, 2021, and for Bi arXiv:2503.19488). A site's number counts its element's sites in the structure's order. The gradients are calculated with harder PAW data than usual, which can change the gradients at elements other than Bi by about a tenth.", "Spin–orbit coupling is left out, which can move the gradients at and beside Ce and Bi. In our tests it moved some heavy elements' by next to nothing, and Bi's in Bi₂Se₃ by over half.", "The gradients are those of the magnetic state, whose order, uneven filling of the orbitals or slight distortion can give a site a gradient or an asymmetry that the structure's symmetry forbids. Where it makes a site's atoms differ, the largest is given. An NQR line leaves out the hyperfine field of that order, which would split it.", "The remaining notes are on the crystal's structure and ground state.", "r²SCAN leaves the 4f electron of trivalent Ce at the Fermi level, which can make an insulator a metal. A partly filled 4f shell has several states in r²SCAN, and a calculation can end in one that is up to 0.1 eV per atom above the lowest.", "r²SCAN+rVV10 can give a metal moments that are too large, or that the real one lacks, and can choose the wrong order."], "caution": "Some of these results are doubtful; see the notes after them.", "values": {"sites": {"Ce1": {"Vzz_1e21_V_per_m2": null}, "Ce2": {"Vzz_1e21_V_per_m2": null}, "Fe": {"Vzz_1e21_V_per_m2": -15.4, "asymmetry": 0.0}, "Bi": {"Vzz_1e21_V_per_m2": 3.24, "asymmetry": 0.0, "Vzz_axis": "along c (towards a neighbouring Ce)", "isotope": "209Bi", "quadrupole_coupling_size_MHz": 33.1, "highest_NQR_line_MHz": 5.52}}}, "structure": {"cell": {"a": 4.781, "c": 17.828}, "sites": [["Ce", "4c", 0, 0.5, 0], ["Ce", "4e", 0, 0, 0.1695], ["Fe", "2a", 0, 0, 0], ["Bi", "4e", 0, 0, 0.358]], "relaxed_in": "r²SCAN+rVV10", "starting_structure": "a calculated one from the Alexandria database"}, "ground_state": {"method": "r²SCAN+rVV10", "program": "dft", "energy_above_hull_meV_per_atom": 0, "magnetic_order": "ferromagnetic"}, "notes_on_the_results": {"notes": ["In 10²¹ V/m², Vzz comes out as +35.3 (asymmetry 0.62) at Ce1 and −9.81 (asymmetry 0.00) at Ce2. That isn't given as a value, since the f shell may be partly filled, and this calculation can't be relied on for which of its orbitals are filled.", "By Löwdin's projections, Bi's p orbital along the axis of Vzz holds 1.26 electrons, and the two across it 1.27 each on average. These counts move charge from anions to cations, so they compare only between sites with like neighbours, and to about 0.03 electron. In our tests an imbalance of under 0.2 electron followed the gradient poorly.", "At Fe, a coarser mesh of k-points may change the gradient by up to a quarter, or by 0.04 × 10²¹ V/m² where it is small."]}, "run_times": {"this_property": ["r²SCAN+rVV10 single point with electric field gradients, 2 runs (7 atoms, spin-polarised, 800 eV cutoff): 6.2 min (1,125 k-points) and 9.2 min (1,944 k-points) on 16 vCPUs (Intel Xeon).", "r²SCAN+rVV10 single point (7 atoms, 512 k-points, spin-polarised): 77 s on 16 vCPUs (Intel Xeon).", "Together these used 4.4 vCPU-hours."]}}